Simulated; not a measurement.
{"series": "Core levels of the bare (100) faces of cubic nitrides and carbides", "what_changes": "the compound", "about": "These values are gathered from the members' own records, and the series may have further members that aren't given here. A pair of members is compared in the methods that have both. The methods disagree on it if two put it in opposite orders, each by more than any stated margin, and it's otherwise too close to tell if one is within that margin. Signs are counted likewise. A percentage is null where the mean size is within the margin. Agreement between methods doesn't show that they're right.", "quantities": [{"quantity": "shift from the substrate's own line, of a top atom of the substrate's anion, in eV", "methods_and_checks": ["Plane-wave PAW DFT in VASP 6.6.1, as the difference of total energies with and without a core hole, corrected on a surface for the hole's periodic images. Each functional takes the same structure, which r²SCAN+rVV10 in our DFT code relaxed, mostly from a learned potential's proposal. Each element's binding energies are tied to one measured line, so the functionals' agreement on their size shows little, and it's their changes between members that test them. The runs have a frozen core, and on our test molecules r²SCAN's 2p shifts of Al, Si, P and S were on average 6 to 7% larger than all-electron PySCF's, by up to 0.6 eV, and some metals' were off by as large a share or more. A small shift whose initial- and final-state parts nearly cancel can be off by a larger one. A member with unlike atoms of an element gives the sort that its note names. Unless the quantity names an element, that atom can be of another element from one member to the next, as the one that binds comes first. Outside metals each face has its own zero, its vacuum level, so a change of binding energy between faces includes that of their potentials, and spectra wouldn't show it as it stands. Members can differ in their site and coverage, and their own records have the known errors."], "members": [{"member": "bare TiC(100)", "note": "1s of C bonded to 5 Ti; its sort is unchecked against measurements", "r²SCAN": -0.2, "RPBE": -0.22, "PBEsol": -0.21}, {"member": "bare TiN(100)", "note": "1s of N bonded to 5 Ti; its sort is unchecked against measurements", "r²SCAN": -0.39, "RPBE": -0.39, "PBEsol": -0.39}, {"member": "bare ZrN(100)", "note": "1s of N bonded to 5 Zr; its sort is unchecked against measurements", "r²SCAN": -0.4, "RPBE": -0.4, "PBEsol": -0.38}, {"member": "bare β-Mo₂N(001)", "note": "1s of N bonded to 5 Mo; its sort is unchecked against measurements", "r²SCAN": -0.26, "RPBE": -0.37, "PBEsol": -0.37}, {"member": "bare TaC(100)", "note": "1s of C bonded to 5 Ta; its sort is unchecked against measurements", "r²SCAN": -0.29, "RPBE": -0.3, "PBEsol": -0.27}, {"member": "bare cubic TaN(100), distorted", "note": "1s of N bonded to 5 Ta; only the highest 4 of the 16 such atoms; its own record has a doubt; its sort is unchecked against measurements. Here the slab is probably too thin or too distorted, so Ta's lines may be off by 0.8 eV, which can be most of a shift, and others are less sure.", "r²SCAN": -0.78, "RPBE": -0.78, "PBEsol": -0.78}, {"member": "bare tetragonal W₂N(001), of the β-Mo₂N type", "note": "1s of N bonded to 5 W; its sort is unchecked against measurements", "r²SCAN": -0.12, "RPBE": -0.23, "PBEsol": -0.24}], "agreement": {"margin": 0.1, "all methods": {"on_each_member's_sign": {"agree": 7, "disagree": 0}, "on_each_pair's_order": {"agree": 11, "disagree": 0, "too_close_to_tell": 10}}, "RPBE against r²SCAN": {"on_each_member's_sign": {"agree": 7, "disagree": 0}, "on_each_pair's_order": {"agree": 11, "disagree": 0, "too_close_to_tell": 10}, "mean_difference": -0.0357, "mean_absolute_difference_as_percent_of_the_mean_size": 10.2, "mean_absolute_difference_in_changes_between_members_as_percent_of_their_mean_size": 22.7}, "PBEsol against r²SCAN": {"on_each_member's_sign": {"agree": 7, "disagree": 0}, "on_each_pair's_order": {"agree": 12, "disagree": 0, "too_close_to_tell": 9}, "mean_difference": -0.0286, "mean_absolute_difference_as_percent_of_the_mean_size": 11.5, "mean_absolute_difference_in_changes_between_members_as_percent_of_their_mean_size": 27.5}}}, {"quantity": "shift from the substrate's own line, of a top atom of the substrate's cation, metal or semiconductor, in eV", "methods_and_checks": ["Plane-wave PAW DFT in VASP 6.6.1, as the difference of total energies with and without a core hole, corrected on a surface for the hole's periodic images. Each functional takes the same structure, which r²SCAN+rVV10 in our DFT code relaxed, mostly from a learned potential's proposal. Each element's binding energies are tied to one measured line, so the functionals' agreement on their size shows little, and it's their changes between members that test them. The runs have a frozen core, and on our test molecules r²SCAN's 2p shifts of Al, Si, P and S were on average 6 to 7% larger than all-electron PySCF's, by up to 0.6 eV, and some metals' were off by as large a share or more. A small shift whose initial- and final-state parts nearly cancel can be off by a larger one. A member with unlike atoms of an element gives the sort that its note names. Unless the quantity names an element, that atom can be of another element from one member to the next, as the one that binds comes first. Outside metals each face has its own zero, its vacuum level, so a change of binding energy between faces includes that of their potentials, and spectra wouldn't show it as it stands. Members can differ in their site and coverage, and their own records have the known errors."], "members": [{"member": "bare TiC(100)", "note": "2p3/2 of Ti bonded to 5 C; its sort is unchecked against measurements", "r²SCAN": -0.18, "RPBE": -0.18, "PBEsol": -0.18}, {"member": "bare TiN(100)", "note": "2p3/2 of Ti bonded to 5 N; its sort is unchecked against measurements", "r²SCAN": 0.07, "RPBE": 0.04, "PBEsol": 0.03}, {"member": "bare ZrN(100)", "note": "3d5/2 of Zr bonded to 5 N; its sort is unchecked against measurements", "r²SCAN": 0.14, "RPBE": 0.13, "PBEsol": 0.13}, {"member": "bare β-Mo₂N(001)", "note": "3d5/2 of Mo bonded to 3 N; only the highest 8 of the 24 such atoms; its sort is unchecked against measurements", "r²SCAN": -0.07, "RPBE": -0.12, "PBEsol": -0.12}, {"member": "bare TaC(100)", "note": "4f7/2 of Ta bonded to 5 C; its sort is unchecked against measurements", "r²SCAN": -0.1, "RPBE": -0.12, "PBEsol": -0.11}, {"member": "bare cubic TaN(100), distorted", "note": "4f7/2 of Ta bonded to 5 N; its own record has a doubt; its sort is unchecked against measurements. Here the slab is probably too thin or too distorted, so Ta's lines may be off by 0.8 eV, which can be most of a shift, and others are less sure.", "r²SCAN": -0.18, "RPBE": -0.24, "PBEsol": -0.25}, {"member": "bare tetragonal W₂N(001), of the β-Mo₂N type", "note": "4f7/2 of W bonded to 3 N; only the highest 8 of the 24 such atoms; its sort is unchecked against measurements", "r²SCAN": 0.0, "RPBE": -0.05, "PBEsol": -0.05}], "agreement": {"margin": 0.1, "all methods": {"on_each_member's_sign": {"agree": 3, "disagree": 0, "too_close_to_tell": 4}, "on_each_pair's_order": {"agree": 12, "disagree": 0, "too_close_to_tell": 9}}, "RPBE against r²SCAN": {"on_each_member's_sign": {"agree": 3, "disagree": 0, "too_close_to_tell": 4}, "on_each_pair's_order": {"agree": 12, "disagree": 0, "too_close_to_tell": 9}, "mean_difference": -0.0314, "mean_absolute_difference_as_percent_of_the_mean_size": 29.7, "mean_absolute_difference_in_changes_between_members_as_percent_of_their_mean_size": 18.6}, "PBEsol against r²SCAN": {"on_each_member's_sign": {"agree": 3, "disagree": 0, "too_close_to_tell": 4}, "on_each_pair's_order": {"agree": 12, "disagree": 0, "too_close_to_tell": 9}, "mean_difference": -0.0329, "mean_absolute_difference_as_percent_of_the_mean_size": 31.1, "mean_absolute_difference_in_changes_between_members_as_percent_of_their_mean_size": 21.2}}}]}